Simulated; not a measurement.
{"formula": "Ti2Nb6Rh", "space_group": "C2/m", "property": "electric field gradients and quadrupole couplings", "method": {"name": "r²SCAN", "program": "dft", "known_error": "In our tests on 74 crystals, 83 quadrupole couplings of various elements lay typically 10% from the measured ones, and within 25% four times in five, though small ones can be far off."}, "notes": ["The gradients are for atoms at rest. Vzz is the tensor's principal value of largest size. A coupling is the size of eQVzz/h, for the isotope's tabulated quadrupole moment Q (Stone, IAEA, INDC(NDS)-0833, 2021). A site's number counts its element's sites in the structure's order."], "caution": "Some of these results are doubtful; see the notes after them.", "values": {"sites": {"Ti": {"Vzz_1e21_V_per_m2": 1.58, "asymmetry": 0.45, "isotope": "49Ti", "quadrupole_coupling_size_MHz": 9.42, "highest_NQR_line_MHz": 1.98}, "Nb1": {"Vzz_1e21_V_per_m2": 2.83, "asymmetry": 0.69, "Vzz_axis": "along its bonds to Nb and Ti", "isotope": "93Nb", "quadrupole_coupling_size_MHz": 21.9, "highest_NQR_line_MHz": 3.51}, "Nb2": {"Vzz_1e21_V_per_m2": -3.65, "asymmetry": 0.71, "Vzz_axis": "at 71° to its shortest bond (to Nb)", "isotope": "93Nb", "quadrupole_coupling_size_MHz": 28.3, "highest_NQR_line_MHz": 4.51}, "Nb3": {"Vzz_1e21_V_per_m2": 3.18, "asymmetry": 0.69, "Vzz_axis": "at 14° to its shortest bond (to Nb)", "isotope": "93Nb", "quadrupole_coupling_size_MHz": 24.6, "highest_NQR_line_MHz": 3.94}, "Rh": {"Vzz_1e21_V_per_m2": 4.82, "asymmetry": 0.88}}}, "structure": {"cell": {"a": 13.492, "b": 4.686, "c": 5.324, "beta": 113.47}, "sites": [["Ti", "4i", 0.1085, 0, 0.5342], ["Nb", "4i", 0.2236, 0, 0.117], ["Nb", "4i", 0.3344, 0, 0.6663], ["Nb", "4i", 0.4472, 0, 0.2259], ["Rh", "2a", 0, 0, 0]], "relaxed_in": "r²SCAN", "starting_structure": "a calculated one from the Alexandria database"}, "ground_state": {"method": "r²SCAN", "program": "dft", "energy_above_hull_meV_per_atom": 73, "magnetic_order": "none"}, "notes_on_the_results": {"notes": ["By Löwdin's projections, Nb1's d orbitals hold 4.39 electrons, and dxy + dx²−y² − (dxz + dyz)/2 − dz² is −0.06, with z along the axis of Vzz; Nb2's d orbitals hold 4.48 electrons, and dxy + dx²−y² − (dxz + dyz)/2 − dz² is +0.02, with z along the axis of Vzz; Nb3's d orbitals hold 4.38 electrons, and dxy + dx²−y² − (dxz + dyz)/2 − dz² is −0.17, with z along the axis of Vzz. These counts move charge from anions to cations, so they compare only between sites with like neighbours, and to about 0.03 electron. A positive imbalance makes Vzz more positive, but uneven p orbitals, which aren't counted, often outweigh it.", "At Ti and Rh, a coarser mesh of k-points may change the gradient by up to a quarter, or by 0.04 × 10²¹ V/m² where it is small.", "Where the asymmetry is near 1, Vzz's sign and axis say little."]}, "run_times": {"this_property": ["r²SCAN single point with electric field gradients, 2 runs (9 atoms): 17 s (1,296 k-points) and 31 s (2,560 k-points) on 16 vCPUs (AMD EPYC).", "r²SCAN single point (9 atoms, 576 k-points): 13 s on 16 vCPUs (AMD EPYC).", "Together these used 16 vCPU-minutes."]}}